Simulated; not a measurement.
{"formula": "Li12UN6", "space_group": "R-3", "property": "Bader charges", "method": {"name": "r²SCAN, with Bader's analysis of the density", "program": "our DFT code", "known_error": "In our tests on over 100 crystals, our DFT code's and VASP's mean charges of an element differed by 0.01 e in the median, and by about 0.3 e at most, in perchlorates, where our DFT code's match a calculation with all the electrons."}, "notes": ["A Bader charge is not an oxidation state: in a salt it's usually smaller, and in an alloy it also counts how the atoms share the space.", "Our own script averages the atoms' charges, and gives any maximum of the density on a bond between two like atoms of a non-metal or metalloid to those atoms.", "The values leave out spin–orbit coupling.", "The remaining notes are on the crystal's structure and ground state.", "In our tests against measurement, r²SCAN bound U₂N₃ too strongly, by 0.12 to 0.15 eV per atom, though it had UN's formation energy right.", "The gap in r²SCAN is typically 20 to 30% too narrow, by our tests.", "With spin–orbit coupling a gap in r²SCAN is usually too narrow, so it needn't be nearer the real one than the gap without."], "structure": {"cell": {"a": 11.184, "c": 5.555}, "sites": [["Li", "18f", 0.0344, 0.1781, 0.3926], ["Li", "18f", 0.0437, 0.5786, 0.6564], ["U", "3a", 0, 0, 0], ["N", "18f", 0.033, 0.1765, 0.7673]], "relaxed_in": "r²SCAN", "starting_structure": "a guess, made by putting other elements into another crystal's structure, and relaxing or resizing it with learned potentials"}, "values": {"mean_charges_e": {"Li": 0.85, "U": 2.37, "N": -2.1}, "mean_basin_volumes_Å3": {"Li": 3.4, "U": 15.2, "N": 24.0}}, "ground_state": {"method": "r²SCAN", "program": "our DFT code", "energy_above_hull_meV_per_atom": 0, "magnetic_order": "none"}, "run_times": {"this_property": ["Our DFT code, r²SCAN single point with Bader charges (19 atoms, 224 k-points): 10 s on 16 vCPUs (Intel Xeon)."]}}